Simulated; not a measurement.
{"formula": "Sc(SH)S", "space_group": "Cmc2_1", "property": "band gap", "method": {"name": "HSE06, without phonons or spin–orbit coupling, but for the values that name the coupling", "program": "dft", "known_error": "In our tests on 150 semiconductors to which it gave 1 to 4 eV, HSE06 missed the measured gap by 0.3 eV on average, and was up to about 1 eV too narrow in ionic ones."}, "notes": ["HSE06's band edges were sought on its k-mesh, at points where the ground state's bands lie at or near their edges, and where its own levels pointed to a narrower gap. So a place that symmetry doesn't fix is usually taken from those bands, and is only rough.", "Coordinates of k are in the reciprocal axes of the conventional cell."], "values": {"band_gap_eV": 2.28, "gap_type": "indirect", "valence_top_at": "zone-boundary point k = (0, 1, 0)", "conduction_bottom_at": "near k = (0.38, 1, 0)", "least_direct_gap_eV": 2.84, "least_direct_gap_at": "zone-boundary point k = (0, 1, 0)", "band_gap_with_spin_orbit_eV": 2.28}, "structure": {"cell": {"a": 3.745, "b": 16.595, "c": 5.087}, "sites": [["Sc", "4a", 0, 0.1898, 0], ["H", "4a", 0, 0.4443, 0.2763], ["S", "4a", 0, 0.2002, 0.5011], ["S", "4a", 0, 0.4171, 0.5266]], "relaxed_in": "r²SCAN+rVV10", "starting_structure": "a calculated one, made by putting other elements into a structure from the Materials Project or the Crystallography Open Database and relaxing it with the learned potential PET-OMat"}, "ground_state": {"method": "r²SCAN+rVV10", "program": "dft", "energy_above_hull_meV_per_atom": 29, "band_gap_eV": 1.6, "magnetic_order": "none"}, "notes_on_the_results": {"notes": ["Spin–orbit coupling doesn't change the gap in r²SCAN on this structure, and so is taken not to change HSE06's."]}, "run_times": {"this_property": ["HSE06 single point with band energies (8 atoms, 72 k-points, bands at 3 k-points): 14 s on 16 vCPUs (Intel Xeon).", "r²SCAN single point, 2 runs (8 atoms): 10 s (60 k-points) and 17 s (280 k-points) on 4 vCPUs (Intel Xeon).", "r²SCAN single point with band energies, 2 runs (8 atoms, 60 k-points): 10 s (bands at 10 k-points) and 24 s (bands at 83 k-points) on 4 vCPUs (Intel Xeon).", "r²SCAN+SOC single point with band energies (8 atoms, 60 k-points, with a search for the band edges over many further k-points): 15 s on 16 vCPUs (Intel Xeon).", "Together these used 12 vCPU-minutes.", "Of these, the runs added for a study of the band edges with spin–orbit coupling (methods run: r²SCAN, r²SCAN+SOC) used 8.1 vCPU-minutes.", "A calculation may also rest on runs that weren't added for it."]}}